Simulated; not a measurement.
{"formula": "Na2Mo4O13", "space_group": "P-1", "property": "refractive index and optical absorption", "method": {"name": "r²SCAN by independent particles, moved to HSE06's gap, without excitons, local fields, phonons or spin–orbit coupling", "program": "dft", "known_error": "In our tests on 54 crystals with direct gaps over 1.2 eV, it missed the refractive index measured below the gap by 3% on average, while Abbe numbers were about a quarter too high, and absorption near the edge was often only half the measured."}, "notes": ["The onsets share the error of HSE06's gap. In our tests on 25 oxides of early transition metals to which it gave 2 to 4 eV, HSE06 missed the measured gap, mostly an edge of absorption, by 0.4 eV on average, and was usually too wide.", "The remaining notes are on the crystal's structure and ground state.", "The gap in r²SCAN is typically 20 to 30% too narrow, by our tests."], "values": {"refractive_index_at_long_wavelengths": 2.14, "electronic_permittivity": 4.59, "refractive_index_at_589_nm": 2.23, "refractive_index_at_589_nm_by_polarisation": {"at 47° from b": 2.17, "at 45° from c": 2.25, "at 44° from b": 2.26}, "birefringence_at_long_wavelengths": 0.083, "birefringence_at_589_nm": 0.092, "abbe_number": 18, "onset_of_direct_absorption_at_1_per_μm_eV": 4.09, "onset_above_band_gap_eV": 0.73, "onset_of_direct_absorption_at_10_per_μm_eV": 4.27, "direct_absorption_at_589_nm_per_μm": 0, "efficiency_of_an_ideal_solar_cell_0.5_μm_thick_by_direct_absorption_percent": 0.1}, "structure": {"cell": {"a": 3.993, "b": 8.161, "c": 8.317, "alpha": 95.01, "beta": 103.38, "gamma": 90.88}, "sites": [["Na", "2i", 0.2976, 0.81, 0.5814], ["Mo", "2i", 0.007, 0.867, 0.1759], ["Mo", "2i", 0.1754, 0.474, 0.1956], ["O", "1a", 0, 0, 0], ["O", "2i", 0.004, 0.6552, 0.0061], ["O", "2i", 0.1522, 0.6854, 0.3105], ["O", "2i", 0.1592, 0.0067, 0.3476], ["O", "2i", 0.1752, 0.3425, 0.3469], ["O", "2i", 0.3953, 0.5176, 0.8116], ["O", "2i", 0.4312, 0.1409, 0.837]], "relaxed_in": "r²SCAN", "starting_structure": "a guess, made by putting other elements into another crystal's structure, and relaxing or resizing it with learned potentials"}, "ground_state": {"method": "r²SCAN", "program": "dft", "energy_above_hull_meV_per_atom": 5, "magnetic_order": "none"}, "notes_on_the_results": {"notes": ["Every transition is moved up by 0.95 eV, which makes the least direct gap 3.80 eV, as in HSE06. The band gap in HSE06 is 3.36 eV, and without phonons nothing is absorbed between the two.", "The transition across r²SCAN's least direct gap, at Γ, is forbidden or nearly so: its Kane energy 2|p|²/m is under 0.01 eV. The first transition at that point whose mean Kane energy is 1 eV or more lies 0.50 eV higher.", "Some polarisation reaches 1 per μm at 3.87 eV, and at 4.19 eV all of them do, a spread of 0.31 eV. The first polarisation lies at 49° from b and the last at 24° from a, 78° apart. In between, the strongest absorption falls back to 1.5 per μm, at 4.04 eV.", "Up to 11 eV, the mean ε₂, smoothed by 0.1 eV, has peaks of 8.5 at 5.7 eV and 4.9 at 9.3 eV."]}, "run_times": {"this_property": ["HSE06 single point with band energies (19 atoms, 48 k-points, bands at 4 k-points): 56 s on 16 vCPUs (Intel Xeon).", "r²SCAN single point with independent-particle optics (19 atoms, 72 k-points, 153 bands, k·p interpolation between the k-points): 62 s on 16 vCPUs (Intel Xeon).", "r²SCAN single point with independent-particle optics (19 atoms, 72 k-points, 1 k-point for the optics, 50 empty bands): 13 s on 16 vCPUs (Intel Xeon).", "Together these used 35 vCPU-minutes."]}}